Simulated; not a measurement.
{"formula": "RbMgAsO4·6H2O", "space_group": "Pmn2_1", "property": "relaxed structure and formation energy", "method": {"name": "r²SCAN+rVV10", "program": "dft", "known_error": "On layered crystals in our tests, it missed measured formation enthalpies by 0.08 eV per atom and volumes by 1.9% on average. Its competing phases and elements may have used one too. Put on one zero, their energies agreed within 0.13 meV per atom in nine of ten, but about one magnetic run in fifty ended in another state."}, "notes": ["A learned potential took the relaxation's first steps, and DFT finished it. No distortion of lower symmetry was looked for, except any that an order of spins or orbitals brings, so the crystal may be unstable against one.", "The hull is built from a list of measured and predicted phases of these elements, in the same method. Most of those were relaxed by a learned potential and then loosely by DFT, which in a few left the potential's cell as it was.", "The formation energy leaves out zero-point energy, which matters with so much hydrogen.", "A label such as H1 counts that element's sites, in the structure's order.", "Our list of phases has no other structure of this formula, so none was compared.", "The gap in r²SCAN+rVV10 is typically 20 to 30% too narrow, by our tests."], "structure": {"cell": {"a": 6.858, "b": 6.162, "c": 11.398}, "sites": [["Rb", "2a", 0, 0.1627, 0.01], ["Mg", "2a", 0, 0.1069, 0.3526], ["H", "2a", 0, 0.6564, 0.3855], ["H", "2a", 0, 0.7729, 0.5117], ["H", "4b", 0.1153, 0.4863, 0.235], ["H", "4b", 0.1776, 0.6998, 0.9221], ["H", "4b", 0.1773, 0.9076, 0.7052], ["H", "4b", 0.204, 0.2805, 0.5396], ["H", "4b", 0.2409, 0.8541, 0.2194], ["As", "2a", 0, 0.5219, 0.7174], ["O", "2a", 0, 0.4213, 0.2757], ["O", "2a", 0, 0.5493, 0.8642], ["O", "2a", 0, 0.7701, 0.6523], ["O", "2a", 0, 0.7968, 0.4249], ["O", "4b", 0.2037, 0.3916, 0.6723], ["O", "4b", 0.2092, 0.0081, 0.2355], ["O", "4b", 0.2233, 0.2087, 0.4626]], "relaxed_in": "r²SCAN+rVV10", "before_relaxation": {"source": "a calculated one from the Materials Project", "space_group": "Pmn2_1", "cell": {"a": 7.08, "b": 6.258, "c": 11.522}, "sites": [["Rb", "2a", 0, 0.1435, 0], ["Mg", "2a", 0, 0.113, 0.3504], ["H", "2a", 0, 0.6667, 0.3867], ["H", "2a", 0, 0.7799, 0.5138], ["H", "4b", 0.1144, 0.4894, 0.2314], ["H", "4b", 0.1804, 0.6907, 0.9224], ["H", "4b", 0.1798, 0.9073, 0.7048], ["H", "4b", 0.1999, 0.2874, 0.5392], ["H", "4b", 0.2411, 0.8548, 0.2189], ["As", "2a", 0, 0.5227, 0.7194], ["O", "2a", 0, 0.4268, 0.2716], ["O", "2a", 0, 0.5505, 0.8678], ["O", "2a", 0, 0.7732, 0.6549], ["O", "2a", 0, 0.8052, 0.427], ["O", "4b", 0.2011, 0.3908, 0.6741], ["O", "4b", 0.2078, 0.0084, 0.2333], ["O", "4b", 0.2192, 0.2196, 0.461]]}}, "values": {"formation_energy_eV_per_atom": -1.399, "energy_above_hull_meV_per_atom": 0, "cohesive_energy_eV_per_atom": 3.89, "band_gap_eV": 5.01, "gap_is_direct": false, "least_direct_gap_eV": 5.08, "density_g_per_cm3": 2.46, "volume_Å3_per_atom": 9.63, "magnetic_order": "none", "dimensions_of_bonding": 2, "is_polar": true, "nearest_neighbours_Å": {"H–O": 0.97, "As–O": 1.68, "Mg–O": 2.05, "Rb–O": 2.9}, "neighbours": {"Rb": "8 O at 2.90 to 3.57 Å [6 more O at 3.82 to 3.89 Å]", "Mg": "6 O (2 at 2.05, 3 at 2.08 and 1 at 2.13 Å) [MgO₆ octahedron, angles 88 to 95°]", "H1": "1 O at 0.97 Å, facing 1 O at 1.91 Å (O–H···O 167°)", "H2, H3, H4, H5, H6 and H7": "1 O at 0.99 to 1.00 Å, facing 1 O at 1.60 to 1.67 Å (O–H···O 172 to 178°)", "As": "4 O (1 at 1.68, 2 at 1.69 and 1 at 1.70 Å) [AsO₄ tetrahedron]", "O1 and O6": "2 H at 0.99 to 1.00 Å (104 to 105° apart), 1 Mg at 2.05 to 2.13 Å and 1 Rb at 3.09 to 3.42 Å", "O2": "2 H at 1.67 Å (bonded to other atoms), 1 As at 1.68 Å and 1 Rb at 2.90 Å", "O3": "3 H at 1.60 Å (bonded to other atoms) and 1 As at 1.70 Å", "O4": "2 H at 0.97 and 1.00 Å (109° apart), 1 Mg at 2.08 Å and 2 Rb at 3.57 Å", "O5": "3 H (1 at 1.62, 1 at 1.65 and 1 at 1.66 Å) (bonded to other atoms) and 1 As at 1.69 Å", "O7": "2 H at 0.99 and 1.00 Å (104° apart), 1 Mg at 2.08 Å and 1 Rb at 3.02 Å"}, "shortest_distances_of_other_pairs_Å": {"Rb–Mg": 3.92}, "lowest_mixture_of_other_formulas": [{"formula": "Rb2HAsO4·6H2O", "space_group": "Cc", "share_of_atoms": 0.52, "formation_energy_eV_per_atom": -1.282, "structure_is_by_analogy": true}, {"formula": "Mg3(AsO4)2·8H2O", "space_group": "C2/m", "share_of_atoms": 0.37, "formation_energy_eV_per_atom": -1.518, "structure_is_by_analogy": true}, {"formula": "H2O", "space_group": "R-3", "share_of_atoms": 0.06, "formation_energy_eV_per_atom": -1.067, "structure_is_from": "the Materials Project"}, {"formula": "Mg(OH)2", "space_group": "P-3m1", "share_of_atoms": 0.05, "formation_energy_eV_per_atom": -1.908, "structure_is_from": "the Materials Project"}], "energy_above_that_mixture_meV_per_atom": -11}, "notes_on_the_results": {"notes": ["The strongest bonds, judged by their lengths, form layers, and the shortest contact between those is H–O at 1.60 Å. Between atoms other than H it is O–O at 2.60 Å.", "The formation energy is relative to bcc Rb, hcp Mg, H₂ molecules, grey As and O₂ molecules.", "The relaxed crystal is itself among the listed phases, one from the Materials Project, and the Materials Project or the COD lists a sample in its space group.", "No moments survive from a start with parallel spins.", "The band gap is indirect, from a point near k = (0.38, 0.5, 0.06) to Γ. The least direct gap lies at Γ. Here k is in the reciprocal axes of the conventional cell."]}, "run_times": {"relaxation_and_ground_state": ["The learned potential PET-MAD, first guess at the structure, which DFT may not use (50 atoms): 20 s on 4 vCPUs (AMD EPYC).", "r²SCAN+rVV10 single point (50 atoms, 24 k-points, spin-polarised): 25 s on 16 vCPUs (AMD EPYC).", "r²SCAN+rVV10 relaxation, 2 runs (50 atoms): 26 s (90 k-points, 2 steps) and 39 s (24 k-points, 8 steps) on 16 vCPUs (AMD EPYC).", "r²SCAN+rVV10 single point with band energies, 3 runs (50 atoms, 24 k-points): from 13 s (bands at 7 k-points) to 24 s (bands at 58 k-points) on 16 vCPUs (AMD EPYC), summing to 55 s.", "Together these used 40 vCPU-minutes."]}}